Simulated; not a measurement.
{"formula": "AuSbSe3", "space_group": "C2/m", "property": "orbital make-up of the electronic states", "method": {"name": "r²SCAN+rVV10, with Löwdin's projections of the states", "program": "our DFT code", "known_error": "In our tests on 61 crystals, our DFT code and VASP agreed within 0.05 eV on a centre and 1 point on a share nine times in ten, but another choice of orbitals often changes a share by 10 to 60% of itself, and typically moves a centre by 0.1 eV, or by 0.3 for an early metal's d and 0.7 for a metal's p."}, "notes": ["Our DFT code projects the states on free atoms' orbitals, made orthogonal by Löwdin's method, and our own script averages over energy, so counts and shares are approximate.", "A shell's centre is the mean energy of the middle 80% of its filled states, over all its element's atoms, and its marks are the means around their 10% and 90% points. Its count includes its share of the bonds, so a formally empty shell has one too.", "Energies are from the valence-band top, and states are counted down to −12 eV, or −17 for Sb 5s, Sb 5p and Se 4p. A shell may have gaps between its marks, so its centre is a mean and needn't be a level. Weight in a distant band can pull a mark far out, and the centre too.", "The shares of the highest filled and the lowest empty state are means over any states that are degenerate with them. Those within 0.3 eV can differ, since a flatter band nearby can outweigh that state.", "The rest of the states lies in shells that aren't named, such as most elements' outer s, or in no orbital, as between the atoms. Most metals' empty p shells aren't projected on, so their neighbours' counts and shares take in part of that weight.", "These states are calculated without spin–orbit coupling, which would split Au 5d, Sb 5p and Se 4p.", "The remaining notes are on the crystal's structure and ground state.", "Without spin–orbit coupling, a narrow gap in r²SCAN+rVV10 of a compound of Sb, Te, Hg or Tl can be too wide as well as too narrow."], "structure": {"cell": {"a": 7.119, "b": 11.38, "c": 7.518, "beta": 117.78}, "sites": [["Au", "4g", 0, 0.1718, 0], ["Sb", "4h", 0, 0.1772, 0.5], ["Se", "4i", 0.0276, 0, 0.2177], ["Se", "8j", 0.0446, 0.3273, 0.2581]], "relaxed_in": "r²SCAN+rVV10", "starting_structure": "a calculated one from the Open Quantum Materials Database"}, "values": {"filled_shells": {"Au 5d": {"electrons_per_atom": 9.3, "centre_eV": -4.48, "lower_mark_eV": -6.0, "upper_mark_eV": -2.6}, "Sb 5s": {"electrons_per_atom": 1.8, "centre_eV": -8.98, "lower_mark_eV": -13.8, "upper_mark_eV": -2.3}, "Sb 5p": {"electrons_per_atom": 2.5, "centre_eV": null, "lower_mark_eV": null, "upper_mark_eV": -1.7}, "Se 4p": {"electrons_per_atom": 4.4, "centre_eV": -2.94, "lower_mark_eV": -6.3, "upper_mark_eV": -0.8}}, "shares_within_0.3_eV_of_the_valence_band_top_percent": {"Se 4p": 69, "Sb 5s": 11, "Au 5d": 9, "Sb 5p": 7, "the rest": 5}, "shares_within_0.3_eV_of_the_conduction_band_bottom_percent": {"Se 4p": 64, "Au 5d": 15, "Sb 5p": 8, "Sb 5s": 6, "the rest": 7}, "shares_of_the_highest_filled_state_percent": {"Se 4p": 68, "Sb 5s": 14, "Au 5d": 8, "Sb 5p": 6, "the rest": 4}, "shares_of_the_lowest_empty_state_percent": {"Se 4p": 65, "Au 5d": 18, "Sb 5p": 8, "Sb 5s": 1, "the rest": 7}}, "ground_state": {"method": "r²SCAN+rVV10", "program": "our DFT code", "energy_above_hull_meV_per_atom": 58, "magnetic_order": "none"}, "notes_on_the_results": {"notes": ["Part of Sb 5p lies far down, among the s bands, which pull its lower mark down to −12.2 eV, and can pull its centre too, which comes out at −4.62 eV, so neither is given as a value."]}, "run_times": {"this_property": ["Our DFT code, r²SCAN+rVV10 single point with density of states (10 atoms, 180 k-points, 900-point k-mesh for the density of states): 42 s on 16 vCPUs (AMD EPYC)."]}}